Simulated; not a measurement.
{"material": "ZnO with Be on 8.33% of the cation sites, as a (0001) film at +2% biaxial strain", "series": ["ZnO with 4 Be on cation sites, in a cell of 48 formula units, as a film: the strain changes", "ZnO with 4 X on cation sites, in a cell of 48 formula units, as a film at +2% strain: the element X changes", "ZnO with n Be on cation sites, in a cell of 48 formula units, as a film at +2% strain: the number n changes"], "method": "Plane-wave PAW DFT in our DFT code, with static nuclei, in a neutral periodic cell of 48 formula units, Zn44Be4O48. Structures were searched with the learned potential PET-MAD, which also proposed the steps, and relaxed on r²SCAN+rVV10's forces at the k-point (¼, ¼, ¼). Values in r²SCAN, PBEsol and LDA are each relaxed again in that functional, on its own lattice, and HSE06's are single points on the r²SCAN+rVV10 structures. Energies, gaps and charges are taken on four k-points that include Γ, after a search for lower electronic states, which also tries spin in the main method, and in the others if the gap is narrow. A gap is between the last filled and the first empty level there, a defect's included. The smooth cutoff is centred at 570 eV, or 510 eV in HSE06. The film is a bulk cell with no surfaces, whose plane is held at this strain from the same composition's stress-free wurtzite phase (positive is tensile). Its height is free. The cations are in one fixed quasi-random arrangement. Coordinations are Hoppe's effective ones, with their weighted bond lengths. The layered structure is the wurtzite's own cell, relaxed with each column's mean buckling held at zero, so it needn't be a minimum. Two cells' levels are lined up by the mean electrostatic potential at their O atoms. There is no vibrational, surface or interface energy.", "known_errors": ["The checks against measurements give mean differences, for r²SCAN+rVV10 unless another method is named. Our marks were set beforehand. A value's is in brackets, and changes between compositions or stresses have to be within 50% of their size, with 80% going the right way.", "The lattice constant a, against AlScN and GaScN films: 0.8% off on 13 values (mark 1%); the changes are 31% off; 9 of 9 go the right way. This met our marks.", "The ratio c/a, against AlScN, AlBN, GaScN and ZnMgO films: 0.9% off on 20 values (mark 1.5%); the changes are 33% off; 12 of 12 go the right way. This met our marks.", "The HSE06 gap, against AlScN, AlBN, AlYN and ZnMgO films: 12% off on 13 values (mark 10%); the changes are 39% off; 7 of 8 go the right way. This missed our marks.", "The dopant's share past which rock salt is lower than wurtzite, against where it first appears in films: 33% off on 4 values (mark 25%). This missed our marks. It's 49% against 35 to 40% in AlScN, 37% against 58% in ZnMgO, and 19% against 30% in AlCrN.", "Other dopants weren't checked, nor the effects of vacancies or strain.", "VASP's r²SCAN+rVV10 differs by 1% on 7 energies (of 339 meV per formula unit on average).", "In undoped crystals, on 33 energies (of 350 meV per formula unit on average), the differences from the RPA are 3% for r²SCAN+rVV10, 5% for r²SCAN, 9% for PBEsol, 6% for LDA and 4% for HSE06.", "A doped cell's stress-free phases are searched twice, the second time harder. So a lower form may remain.", "Another quasi-random arrangement of the dopants changed 36 energies between phases by 5% on average, and 27 meV per formula unit at most."], "energy_over_the_wurtzite_phase_meV_per_formula_unit": {"layered hexagonal (held flat)": {"r²SCAN+rVV10": 162.5, "r²SCAN": 162.8, "PBEsol": 165.8, "LDA": 179.3, "HSE06": 188.6, "methods_agree_on_the_sign": "yes"}}, "lowest_of_these": {"r²SCAN+rVV10": "wurtzite", "r²SCAN": "wurtzite", "PBEsol": "wurtzite", "LDA": "wurtzite", "HSE06": "wurtzite"}, "changes": {"from": "ZnO with Be on 8.33% of the cation sites, as a (0001) film at 0% biaxial strain", "the layered hexagonal (held flat) phase's energy over the wurtzite phase's, in meV per formula unit": {"r²SCAN+rVV10": -83.6, "r²SCAN": -76.8, "PBEsol": -74.4, "LDA": -84.4, "HSE06": -75.6, "methods_agree_on_the_sign": "yes"}, "the wurtzite phase's gap, in eV": {"r²SCAN+rVV10": 0.01, "r²SCAN": 0.01, "PBEsol": 0.01, "LDA": 0.01, "HSE06": 0.0, "methods_agree_on_the_sign": "too close to tell"}, "the wurtzite phase's last filled and first empty levels, in eV": {"HSE06": [-0.09, -0.09]}}, "phases": {"wurtzite": {"search": "PET-MAD relaxed 17 starts, of which 17 kept this phase, and r²SCAN+rVV10 refined 1.", "r²SCAN+rVV10": {"a_A": 3.242, "c_A": 5.016, "c_over_a": 1.547, "mean_u": 0.39, "least_and_most_buckling_of_a_column_A": [0.52, 0.7], "volume_per_cation_site_A3": 22.83, "by_element": {"Zn": {"coordination": 4.0, "bond_A": 1.979, "bader_charge_e": 1.29}, "Be": {"coordination": 4.0, "bond_A": 1.703, "bader_charge_e": 1.77}, "O": {"coordination": 3.8, "bond_A": 1.936, "bader_charge_e": -1.33}}, "mean_stress_in_the_plane_GPa": 4.5}, "r²SCAN": {"a_A": 3.252, "c_A": 5.034}, "PBEsol": {"a_A": 3.245, "c_A": 5.038}, "LDA": {"a_A": 3.204, "c_A": 4.979}, "gap_eV": {"r²SCAN+rVV10": 1.48, "r²SCAN": 1.52, "PBEsol": 0.98, "LDA": 1.08, "HSE06": 2.81}}, "layered hexagonal (held flat)": {"r²SCAN+rVV10": {"a_A": 3.242, "c_A": 4.732, "c_over_a": 1.46, "mean_u": 0.5, "least_and_most_buckling_of_a_column_A": [0.0, 0.0], "volume_per_cation_site_A3": 21.54, "by_element": {"Zn": {"coordination": 3.6, "bond_A": 1.932, "bader_charge_e": 1.31}, "Be": {"coordination": 3.0, "bond_A": 1.575, "bader_charge_e": 1.76}, "O": {"coordination": 3.1, "bond_A": 1.858, "bader_charge_e": -1.34}}, "mean_stress_in_the_plane_GPa": -9.5}, "r²SCAN": {"a_A": 3.252, "c_A": 4.776}, "PBEsol": {"a_A": 3.245, "c_A": 4.782}, "LDA": {"a_A": 3.204, "c_A": 4.706}, "gap_eV": {"r²SCAN+rVV10": 1.63, "r²SCAN": 1.65, "PBEsol": 1.14, "LDA": 1.27, "HSE06": 3.03}, "last_filled_and_first_empty_levels'_shifts_from_the_wurtzite_phase_eV": {"HSE06": [0.13, 0.34]}}}, "r²SCAN+rVV10_structure_of_the_wurtzite_phase": {"cell_A": [[9.725, 0.0, 0.0], [0.0, 11.23, 0.0], [0.0, 0.0, 10.032]], "fractional_positions": {"Zn": "0.0007 0.9969 0.0005; 0.1687 0.2508 0.0015; 0.9985 0.1666 0.2477; 0.1732 0.4182 0.2589; 0.0065 0.9991 0.4989; 0.1749 0.2479 0.4971; 0.0001 0.1659 0.7508; 0.1756 0.4176 0.7404; 0.0014 0.4987 0.0000; 0.1701 0.7505 0.0013; 0.9957 0.6683 0.2482; 0.1721 0.9183 0.2587; 0.0087 0.5013 0.4996; 0.1766 0.7484 0.4992; 0.9994 0.6682 0.7520; 0.1730 0.9168 0.7426; 0.3344 0.0007 0.9977; 0.4978 0.2577 0.9936; 0.3389 0.1633 0.2554; 0.5000 0.4249 0.2538; 0.4918 0.2550 0.5037; 0.3381 0.1685 0.7431; 0.3350 0.4987 0.9908; 0.5012 0.7488 0.0085; 0.3389 0.6607 0.2571; 0.4996 0.9119 0.2563; 0.4958 0.7477 0.4919; 0.3391 0.6566 0.7433; 0.4969 0.9151 0.7444; 0.6641 0.0007 0.9992; 0.8326 0.2521 0.9999; 0.6642 0.1694 0.2493; 0.8281 0.4260 0.2509; 0.6579 0.0022 0.4992; 0.8336 0.2525 0.4990; 0.6617 0.1739 0.7485; 0.8260 0.4198 0.7483; 0.6586 0.5016 0.0015; 0.8274 0.7469 0.0070; 0.8284 0.9106 0.2509; 0.6548 0.5016 0.4992; 0.8290 0.7474 0.4945; 0.6616 0.6596 0.7478; 0.8299 0.9145 0.7488", "Be": "0.3356 0.9992 0.5064; 0.4993 0.4175 0.7464; 0.3401 0.4951 0.5094; 0.6646 0.6661 0.2569", "O": "0.9995 0.9949 0.1996; 0.1708 0.2498 0.2003; 0.0024 0.1687 0.4446; 0.1919 0.4241 0.4584; 0.9997 0.9974 0.6956; 0.1669 0.2485 0.6930; 0.0000 0.1661 0.9491; 0.1666 0.4162 0.9381; 0.0040 0.4989 0.1986; 0.1714 0.7497 0.2011; 0.0038 0.6705 0.4448; 0.1908 0.9242 0.4564; 0.9999 0.4996 0.6965; 0.1709 0.7460 0.6959; 0.9989 0.6687 0.9506; 0.1684 0.9167 0.9403; 0.3372 0.9980 0.1923; 0.4990 0.2579 0.1924; 0.3372 0.1445 0.4532; 0.4771 0.4244 0.4482; 0.3363 0.0030 0.6728; 0.4991 0.2729 0.7005; 0.3344 0.1669 0.9401; 0.4991 0.4201 0.9155; 0.3337 0.4998 0.1851; 0.5186 0.7394 0.2080; 0.3348 0.6403 0.4555; 0.4778 0.9233 0.4535; 0.3551 0.4883 0.6795; 0.5009 0.7488 0.6874; 0.3360 0.6674 0.9413; 0.4992 0.9136 0.9421; 0.6637 0.0004 0.1978; 0.8316 0.2560 0.1977; 0.6610 0.1722 0.4468; 0.8316 0.4230 0.4487; 0.6641 0.0045 0.6961; 0.8337 0.2515 0.6958; 0.6646 0.1684 0.9460; 0.8288 0.4203 0.9469; 0.6629 0.5221 0.2010; 0.8102 0.7377 0.2055; 0.6632 0.6660 0.4235; 0.8311 0.9190 0.4479; 0.6439 0.4890 0.6962; 0.8286 0.7456 0.6916; 0.6638 0.6665 0.9416; 0.8316 0.9140 0.9476"}}, "run_times": ["one phase's search with PET-MAD, and its r²SCAN+rVV10 relaxations in our DFT code, 2 runs (96 atoms): 80 to 109 s each on 8 vCPUs (AMD EPYC).", "one phase's r²SCAN+rVV10 relaxations in our DFT code as a clamped film, with starts and steps from PET-MAD (96 atoms): 113 s on 8 vCPUs (AMD EPYC).", "one route's r²SCAN+rVV10 relaxations and elastic bands in our DFT code, with starts and steps from PET-MAD (96 atoms): 577 s on 8 vCPUs (AMD EPYC 9755).", "r²SCAN+rVV10 single points in our DFT code, with a search for lower electronic states and Bader charges (96 atoms): 599 s on 8 vCPUs (AMD EPYC 9755).", "the phases, bands and saddle relaxed again in r²SCAN, in our DFT code, with steps from PET-MAD (96 atoms): 518 s on 8 vCPUs (AMD EPYC 9755).", "r²SCAN single points in our DFT code, with a search for lower electronic states (96 atoms): 121 s on 8 vCPUs (AMD EPYC 9755).", "the phases, bands and saddle relaxed again in PBEsol, in our DFT code, with steps from PET-MAD (96 atoms): 357 s on 8 vCPUs (AMD EPYC 9755).", "PBEsol single points in our DFT code, with a search for lower electronic states (96 atoms): 66 s on 8 vCPUs (AMD EPYC 9755).", "the phases, bands and saddle relaxed again in LDA, in our DFT code, with steps from PET-MAD (96 atoms): 325 s on 8 vCPUs (AMD EPYC 9755).", "LDA single points in our DFT code, with a search for lower electronic states (96 atoms): 81 s on 8 vCPUs (AMD EPYC 9755).", "HSE06 single points in our DFT code, with a search for lower electronic states (96 atoms): 28 s on one H100."]}